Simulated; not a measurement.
{"material": "amorphous SiO₂/largely crystalline HfO₂ with an oxide layer of 75% Pa and 25% In", "family": "dipole layers between amorphous silica and largely crystalline hafnia", "design": {"dopant": "In", "codopant": "Pa", "share": 75}, "added_cations_1e14_per_cm2": {"In": 1.81, "Pa": 5.44}, "method": "Learned potentials made this structure. NEP89 quenched the two films, and PET-MAD relaxed them, and then, with every mass set to 25 u, melted the middle of the stack at 5000 K, held it at 3200 K for 4.5 ps, cooled it to 1400 K in 9 ps and then to 100 K, and relaxed it. r²SCAN at 500 eV (PAW, Γ point, dipole correction) then relaxed it for up to 12 steps, towards 0.12 eV/Å. Atoms tagged 0 stayed where the potentials put them, and those tagged 2 moved as one body. The undoped stacks' and crystalline oxides' values were calculated beforehand in the DFT code, with the same PAW files. A threshold shift is the vacuum step of a blank, which is the same stack with a layer of HfO₂, less this stack's.", "check_against_measurements": "This method missed its check: for six elements, differences between mean shifts were 0.32 V off, where 0.25 was allowed and predicting no change gives 0.44. That supports a large change's direction, and not its size. The other quantities are unchecked. No measured shift was compared for In. No measured shift was compared for Pa.", "limits": "There is no silicon channel, gate metal or fixed charge, and the layer was put at the interface by hand. The potentials have no explicit long-range electrostatics. PET-MAD's energies favour large dipoles more than r²SCAN's do, so it probably exaggerates differences between layers. The slab's free faces can set its gap. The melt's height is fixed by an assumed volume for each oxide, which the added thickness mostly repeats.", "note": "This is one small glass. Its step scatters from glass to glass by 0.6 to 1.2 V, depending on the layer, so only the mean of many is a prediction. A state's shares are as the DFT code divides it among the atoms, and another division would give other shares.", "zero_of_the_shifts": "The blank only adds HfO₂ to HfO₂, which should shift nothing, yet its vacuum step lies 0.26 ± 0.05 V from that of the stack with no layer, for an unknown cause. So the zero of these shifts is unsure by about that much, and those from the blank were mostly more negative than the measured ones. This layer's mean shift is negative from the blank and positive from the stack with no layer, so the calculation doesn't show which way it moves a threshold.", "threshold_shift_of_all_cells_V": {"mean": -0.176, "standard_error": 0.06, "cells": 127, "mean_from_the_stack_with_no_layer": 0.085}, "r2SCAN": {"vacuum_step_hafnia_less_silica_eV": -1.987, "slab_gap_eV": 3.102, "highest_filled_state_shares": {"O": 0.89, "Si": 0.0, "Hf": 0.01, "In": 0.01, "Pa": 0.09}, "lowest_empty_state_shares": {"O": 0.13, "Si": 0.0, "Hf": 0.0, "In": 0.0, "Pa": 0.87}, "threshold_shift_V": -0.012, "largest_force_left_eV_per_angstrom": 0.117, "dopants": {"In": {"effective_coordination_number": 5.8, "oxygen_bond_angstrom": 2.185, "share_of_its_oxygens_on_Si": 0.18, "share_of_its_oxygens_on_Hf": 0.73}, "Pa": {"effective_coordination_number": 5.06, "oxygen_bond_angstrom": 2.164, "share_of_its_oxygens_on_Si": 0.36, "share_of_its_oxygens_on_Hf": 0.44}}, "Si_O_Si_bridges": 42, "oxygens_on_one_Si": 12, "O_O_bonds": 0}, "HSE06_on_that_structure": {"vacuum_step_hafnia_less_silica_eV": -2.096, "slab_gap_eV": 4.452}, "structure_from_the_learned_potentials": {"cell_angstrom": [10.5, 10.5, 30.0], "elements": "O O O O Si O O Si O O O Si O O Si O O Si O O O O O O O O O O Si O Si O Si O O Si O Si O O O O Si O Si O O Si O O Si Si Si O O Si O O O O O Si Si O Si Si O Si Si Si O O O O O O O O O O O Hf Hf O Hf Hf O O O O O O O O O O O O O Hf O Hf O Hf O O O Hf O O O O Hf O O O O O Hf O Hf O Hf Hf Hf Hf Hf Hf Hf Hf O O O Hf Hf O O Hf O O O Hf O Hf O O O In O O Pa O Pa O Pa O Pa O In Pa O O O O O O O O O Pa", "tags": "10111101010011110011001101001001100010001001010101010111000000010100100111211111222121211122212122222212121112221111221211211111212212222222111211111111111111111111111111", "positions_angstrom": [[1.081, 1.753, 10.194], [8.316, 8.392, 5.624], [5.118, 3.804, 11.856], [9.763, 3.129, 17.621], [1.459, 2.24, 11.705], [0.134, 6.009, 12.621], [6.318, 6.711, 5.446], [4.841, 4.051, 13.436], [1.421, 1.264, 5.7], [6.214, 0.699, 10.667], [6.534, 1.057, 6.124], [5.37, 5.598, 6.137], [3.934, 10.014, 10.316], [4.128, 4.939, 9.727], [8.627, 8.802, 11.699], [0.121, 3.018, 12.197], [9.181, 1.003, 5.766], [1.27, 0.757, 8.996], [7.667, 9.877, 12.404], [8.503, 4.549, 12.193], [0.269, 9.429, 5.9], [5.67, 9.144, 5.932], [0.152, 9.255, 15.073], [3.31, 7.531, 9.227], [2.613, 5.385, 7.74], [8.324, 1.869, 11.639], [7.86, 4.992, 8.302], [8.038, 2.604, 7.482], [4.058, 3.576, 10.63], [3.978, 0.631, 5.9], [2.709, 4.539, 6.356], [9.35, 6.13, 10.268], [2.796, 8.856, 10.107], [3.137, 3.019, 6.654], [5.168, 0.045, 8.198], [8.206, 8.943, 8.524], [10.162, 9.159, 12.048], [0.126, 0.5, 6.283], [1.202, 4.577, 5.764], [2.591, 0.856, 8.07], [1.79, 0.98, 12.663], [9.595, 8.329, 7.946], [6.825, 8.054, 6.207], [2.634, 3.36, 11.419], [2.78, 1.459, 6.569], [4.373, 2.211, 9.775], [8.992, 4.563, 5.962], [9.195, 6.006, 11.9], [10.44, 6.802, 5.972], [3.877, 5.304, 13.768], [10.389, 5.257, 6.445], [9.737, 2.83, 16.0], [3.793, 6.082, 8.581], [8.777, 10.36, 16.979], [9.353, 3.55, 9.936], [7.128, 0.842, 12.002], [3.939, 5.173, 5.468], [8.042, 10.459, 7.959], [7.034, 8.044, 7.836], [0.086, 0.824, 7.895], [4.993, 6.322, 7.538], [9.786, 8.22, 6.33], [7.77, 4.099, 6.952], [8.252, 8.895, 10.113], [9.235, 4.966, 9.171], [4.911, 0.643, 9.708], [6.305, 4.276, 6.294], [5.329, 0.082, 6.575], [9.164, 3.216, 11.512], [7.97, 1.132, 6.847], [10.423, 5.112, 8.079], [6.647, 6.646, 16.782], [10.339, 4.294, 15.496], [9.946, 5.485, 18.751], [5.671, 7.089, 24.5], [7.022, 0.072, 20.626], [2.302, 2.281, 19.686], [9.679, 0.013, 20.869], [1.887, 7.435, 14.232], [5.117, 8.062, 15.129], [8.433, 1.838, 22.738], [1.713, 8.835, 24.126], [4.3, 0.086, 23.027], [4.559, 0.213, 20.945], [9.547, 3.588, 23.027], [3.198, 7.183, 19.177], [5.712, 5.332, 22.544], [4.342, 2.653, 14.183], [1.78, 10.39, 20.601], [1.799, 7.156, 20.677], [8.113, 7.084, 24.553], [2.861, 0.086, 24.551], [3.184, 5.336, 22.739], [6.467, 1.399, 13.352], [0.42, 7.088, 24.498], [1.531, 8.5, 18.552], [5.671, 3.585, 24.502], [0.463, 8.834, 22.542], [2.861, 3.585, 24.554], [1.713, 5.335, 24.126], [8.112, 0.085, 24.551], [6.965, 8.834, 24.128], [4.783, 1.821, 18.872], [1.714, 1.833, 24.127], [4.603, 5.583, 18.833], [0.462, 5.336, 22.54], [2.772, 0.227, 17.346], [5.82, 8.908, 20.38], [2.118, 5.124, 19.079], [3.184, 1.837, 22.738], [8.435, 8.835, 22.738], [8.433, 5.337, 22.736], [5.956, 5.403, 20.411], [7.177, 3.658, 20.79], [9.804, 7.054, 20.942], [6.968, 7.206, 20.38], [8.112, 3.587, 24.554], [5.711, 1.828, 22.545], [6.334, 2.27, 15.06], [0.461, 1.827, 22.542], [0.444, 8.731, 20.307], [10.092, 3.532, 20.69], [6.964, 1.834, 24.129], [8.349, 10.457, 19.013], [3.29, 0.429, 19.357], [0.566, 5.557, 20.454], [3.738, 3.638, 18.679], [8.582, 3.753, 19.199], [4.298, 3.587, 23.031], [6.095, 1.918, 20.459], [2.861, 7.085, 24.552], [5.712, 8.833, 22.544], [0.004, 0.736, 18.673], [9.55, 0.086, 23.025], [6.964, 5.335, 24.129], [3.184, 8.836, 22.737], [0.421, 3.588, 24.496], [4.299, 7.088, 23.028], [5.671, 0.087, 24.5], [0.42, 0.086, 24.498], [7.689, 1.923, 18.987], [0.61, 1.566, 20.442], [4.597, 3.665, 20.72], [9.55, 7.086, 23.025], [1.886, 3.291, 14.152], [2.428, 5.459, 16.07], [2.9, 10.176, 14.818], [0.902, 4.661, 17.345], [8.25, 2.485, 15.521], [1.496, 9.692, 9.535], [0.273, 9.977, 16.949], [6.825, 9.13, 18.53], [4.919, 5.881, 16.099], [9.45, 8.633, 18.836], [2.644, 1.829, 15.395], [8.317, 7.309, 12.28], [4.464, 9.388, 16.41], [3.684, 7.469, 17.144], [7.904, 7.192, 18.436], [1.581, 5.398, 14.111], [6.152, 4.268, 14.396], [0.345, 1.611, 15.761], [7.301, 5.172, 18.814], [2.47, 8.379, 11.617], [4.217, 9.048, 19.054], [4.487, 7.134, 20.868], [5.241, 0.845, 16.028], [2.395, 3.029, 17.157], [4.869, 3.912, 16.893], [1.427, 9.279, 13.247]]}, "structure_after_r2SCAN": {"cell_angstrom": [10.5, 10.5, 30.0], "elements": "O O O O Si O O Si O O O Si O O Si O O Si O O O O O O O O O O Si O Si O Si O O Si O Si O O O O Si O Si O O Si O O Si Si Si O O Si O O O O O Si Si O Si Si O Si Si Si O O O O O O O O O O O Hf Hf O Hf Hf O O O O O O O O O O O O O Hf O Hf O Hf O O O Hf O O O O Hf O O O O O Hf O Hf O Hf Hf Hf Hf Hf Hf Hf Hf O O O Hf Hf O O Hf O O O Hf O Hf O O O In O O Pa O Pa O Pa O Pa O In Pa O O O O O O O O O Pa", "tags": "10111101010011110011001101001001100010001001010101010111000000010100100111211111222121211122212122222212121112221111221211211111212212222222111211111111111111111111111111", "positions_angstrom": [[1.075, 1.725, 10.219], [8.316, 8.392, 5.624], [5.112, 3.817, 11.789], [9.681, 3.08, 17.485], [1.431, 2.279, 11.708], [0.01, 6.135, 12.64], [6.318, 6.711, 5.446], [4.787, 4.059, 13.346], [1.421, 1.264, 5.7], [6.165, 0.736, 10.71], [6.534, 1.057, 6.124], [5.37, 5.598, 6.137], [3.91, 10.021, 10.3], [4.108, 4.953, 9.728], [8.52, 8.832, 11.687], [0.094, 3.075, 12.176], [9.181, 1.003, 5.766], [1.27, 0.757, 8.996], [7.608, 9.918, 12.441], [8.442, 4.574, 12.174], [0.269, 9.429, 5.9], [5.67, 9.144, 5.932], [0.14, 9.237, 14.843], [3.321, 7.548, 9.167], [2.613, 5.385, 7.74], [8.303, 1.881, 11.667], [7.86, 4.992, 8.302], [8.038, 2.604, 7.482], [4.04, 3.573, 10.581], [3.978, 0.631, 5.9], [2.709, 4.539, 6.356], [9.316, 6.145, 10.261], [2.796, 8.854, 10.029], [3.137, 3.019, 6.654], [5.168, 0.045, 8.198], [8.206, 8.943, 8.524], [10.082, 9.158, 11.957], [0.126, 0.5, 6.283], [1.202, 4.577, 5.764], [2.591, 0.856, 8.07], [1.761, 1.036, 12.705], [9.595, 8.329, 7.946], [6.825, 8.054, 6.207], [2.616, 3.376, 11.388], [2.78, 1.459, 6.569], [4.341, 2.213, 9.733], [8.992, 4.563, 5.962], [9.09, 6.049, 11.875], [10.44, 6.802, 5.972], [3.81, 5.293, 13.735], [10.389, 5.257, 6.445], [9.614, 2.775, 15.85], [3.793, 6.082, 8.581], [8.634, 10.342, 16.748], [9.339, 3.552, 9.938], [7.069, 0.897, 12.057], [3.939, 5.173, 5.468], [8.042, 10.459, 7.959], [7.034, 8.044, 7.836], [0.086, 0.824, 7.895], [4.993, 6.322, 7.538], [9.786, 8.22, 6.33], [7.77, 4.099, 6.952], [8.158, 8.915, 10.111], [9.235, 4.966, 9.171], [4.902, 0.65, 9.701], [6.305, 4.276, 6.294], [5.329, 0.082, 6.575], [9.116, 3.238, 11.508], [7.97, 1.132, 6.847], [10.423, 5.112, 8.079], [6.684, 6.56, 16.602], [10.197, 4.227, 15.306], [9.717, 5.525, 18.495], [5.428, 7.059, 24.234], [6.817, 0.028, 20.39], [2.099, 2.22, 19.387], [9.469, -0.01, 20.618], [1.946, 7.417, 14.063], [5.09, 7.907, 14.971], [8.191, 1.807, 22.472], [1.471, 8.804, 23.861], [4.057, 0.056, 22.761], [4.327, 0.157, 20.676], [9.304, 3.557, 22.761], [3.032, 7.121, 18.897], [5.469, 5.302, 22.278], [4.262, 2.668, 14.057], [1.578, 10.401, 20.437], [1.596, 7.125, 20.386], [7.87, 7.053, 24.287], [2.618, 0.055, 24.285], [2.942, 5.306, 22.473], [6.414, 1.48, 13.392], [0.177, 7.057, 24.233], [1.476, 8.622, 18.378], [5.428, 3.555, 24.236], [0.22, 8.803, 22.276], [2.618, 3.555, 24.289], [1.47, 5.305, 23.861], [7.869, 0.054, 24.285], [6.723, 8.804, 23.862], [4.553, 1.715, 18.624], [1.471, 1.803, 23.861], [4.433, 5.502, 18.493], [0.219, 5.306, 22.274], [2.541, 0.178, 17.028], [5.647, 8.853, 20.111], [1.934, 5.069, 18.881], [2.941, 1.806, 22.472], [8.193, 8.804, 22.472], [8.19, 5.306, 22.471], [5.744, 5.331, 20.146], [6.961, 3.568, 20.565], [9.59, 7.05, 20.671], [6.77, 7.132, 20.145], [7.869, 3.556, 24.288], [5.469, 1.797, 22.279], [6.138, 2.348, 15.139], [0.218, 1.796, 22.277], [0.288, 8.736, 20.089], [9.88, 3.515, 20.433], [6.721, 1.803, 23.863], [8.163, 10.419, 18.785], [3.031, 0.312, 19.087], [0.349, 5.546, 20.205], [3.593, 3.534, 18.375], [8.351, 3.656, 18.983], [4.056, 3.556, 22.765], [5.853, 1.838, 20.209], [2.618, 7.055, 24.286], [5.469, 8.803, 22.278], [-0.185, 0.694, 18.458], [9.307, 0.056, 22.76], [6.721, 5.305, 23.863], [2.941, 8.805, 22.471], [0.178, 3.557, 24.23], [4.056, 7.057, 22.762], [5.429, 0.056, 24.234], [0.177, 0.055, 24.233], [7.452, 1.861, 18.709], [0.42, 1.565, 20.186], [4.383, 3.621, 20.441], [9.307, 7.056, 22.759], [1.84, 3.314, 14.056], [2.159, 5.526, 15.96], [2.908, 10.066, 14.58], [0.739, 4.585, 17.17], [8.082, 2.481, 15.503], [1.484, 9.686, 9.506], [0.095, 9.945, 16.759], [6.726, 9.041, 18.326], [4.978, 5.847, 15.912], [9.374, 8.631, 18.551], [2.54, 1.748, 15.115], [8.179, 7.333, 12.252], [4.317, 9.31, 16.156], [3.642, 7.398, 16.899], [7.902, 7.071, 18.297], [1.499, 5.408, 14.004], [6.08, 4.334, 14.315], [0.216, 1.553, 15.585], [7.107, 5.083, 18.614], [2.44, 8.307, 11.511], [4.094, 9.018, 18.741], [4.274, 7.079, 20.567], [5.013, 0.785, 15.86], [2.312, 2.99, 16.865], [4.942, 3.73, 16.647], [1.379, 9.189, 13.084]]}, "run_times": ["melt and quench of 2 cells with the learned potential PET-MAD, 64 runs (170 atoms): 4,447 to 6,312 s each on 4 vCPUs (AMD EPYC).", "r²SCAN relaxation, 128 runs (170 atoms): 335 to 3,341 s each on 16 vCPUs (AMD EPYC, Intel Xeon).", "HSE06 single point, 4 runs (170 atoms): 583 to 734 s each on 16 vCPUs (AMD EPYC)."]}